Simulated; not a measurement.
{"series": "SiI2*, on the clean faces of conductors", "what_changes": "the face", "about": "These values are gathered from the members' own records, and the series may have further members that aren't given here. A pair of members is compared in the methods that have both. The methods disagree on it if two put it in opposite orders, each by more than any stated margin, and it's otherwise too close to tell if one is within that margin. Signs are counted likewise. A percentage is null where the mean size is within the margin. Agreement between methods doesn't show that they're right.", "quantities": [{"quantity": "the energy of SiI2(g) → SiI2*, in eV", "methods_and_checks": ["Plane-wave PAW DFT. rev-vdW-DF2 made the structures and vibrations, from starts that learned potentials proposed, and r²SCAN+rVV10, optB88-vdW and RPBE are single points on those structures. optB88-vdW is close kin to rev-vdW-DF2, so their agreement shows little, and RPBE has no dispersion, so it binds large fragments too weakly. A star marks what is adsorbed. Each fragment is alone in its cell on a clean face, where a film that grows is crowded and rough. Energies are electronic, with no zero-point energy unless they say so. Against 9 binding energies of H, O and small molecules on Ru, Rh and Ir, derived from measurements, the mean absolute error was 0.33 eV (29% of the mean size) in rev-vdW-DF2, 0.49 (43%) in r²SCAN+rVV10, 0.33 (29%) in optB88-vdW and 0.29 (25%) in RPBE. In rev-vdW-DF2, all of them were too strong. RPBE's error is mostly that of NH₃ and two alkanes, which it binds too weakly or not at all. In rev-vdW-DF2, 7 differences between them of over 0.2 eV (0.61 on average) were 25% off, and 100% had the right sign. So rev-vdW-DF2 missed our pass mark (0.2 eV and 25%, with differences under 50% off and 85% right in sign). Trends between faces are barely tested. No measured case had a halogen, a precursor or a large ligand, or was on Mo or a compound."], "members": [{"member": "C49-TiSi₂(021)", "note": "In DFT 1 of its 5 starts didn't stay whole, and the lowest of those became SiI* + I*, so this minimum may be a high and short-lived one, whose energy is no guide to how strongly the face binds it.", "rev-vdW-DF2": -2.36, "r²SCAN+rVV10": -2.58, "optB88-vdW": -2.27, "RPBE": -1.3}, {"member": "C54-TiSi₂(111)", "note": "In DFT 1 of its 5 starts didn't stay whole, and the lowest of those became SiI* + I*, so this minimum may be a high and short-lived one, whose energy is no guide to how strongly the face binds it.", "rev-vdW-DF2": -2.22, "r²SCAN+rVV10": -2.44, "optB88-vdW": -2.17, "RPBE": -1.35}, {"member": "C54-TiSi₂(131)", "note": "In DFT 2 of its 5 starts didn't stay whole, and the lowest of those became 2 I* + Si*, so this minimum may be a high and short-lived one, whose energy is no guide to how strongly the face binds it.", "rev-vdW-DF2": -3.09, "r²SCAN+rVV10": -3.36, "optB88-vdW": -3.09, "RPBE": -2.15}, {"member": "CoSi(100)", "note": "In DFT 1 of its 3 starts didn't stay whole, and the lowest of those became SiI* + I*, so this minimum may be a high and short-lived one, whose energy is no guide to how strongly the face binds it.", "rev-vdW-DF2": -3.59, "r²SCAN+rVV10": -4.02, "optB88-vdW": -3.42, "RPBE": -2.39}, {"member": "CoSi₂(110)", "rev-vdW-DF2": -2.68, "r²SCAN+rVV10": -2.99, "optB88-vdW": -2.58, "RPBE": -1.67}, {"member": "CoSi₂(111)", "rev-vdW-DF2": -2.46, "r²SCAN+rVV10": -2.91, "optB88-vdW": -2.39, "RPBE": -1.61}, {"member": "CsCl-type RuSi(110)", "note": "In DFT 3 of its 5 starts didn't stay whole, and the lowest of those became SiI* + I*, so this minimum may be a high and short-lived one, whose energy is no guide to how strongly the face binds it.", "rev-vdW-DF2": -2.73, "r²SCAN+rVV10": -2.92, "optB88-vdW": -2.65, "RPBE": -1.45}, {"member": "Cu(111)", "note": "In DFT 4 of its 5 starts didn't stay whole, and the lowest of those became 2 I* + Si*, so this minimum may be a high and short-lived one, whose energy is no guide to how strongly the face binds it.", "rev-vdW-DF2": -2.28, "r²SCAN+rVV10": -2.82, "optB88-vdW": -2.24, "RPBE": -1.32}, {"member": "HfSi(210)", "rev-vdW-DF2": -3.2, "r²SCAN+rVV10": -3.43, "optB88-vdW": -3.18, "RPBE": -2.14}, {"member": "IrSi(011)", "rev-vdW-DF2": -3.35, "r²SCAN+rVV10": -3.84, "optB88-vdW": -3.27, "RPBE": -2.35}, {"member": "MnP-type RhSi(011)", "note": "In DFT 1 of its 4 starts didn't stay whole, and the lowest of those became 2 I* + Si*, so this minimum may be a high and short-lived one, whose energy is no guide to how strongly the face binds it.", "rev-vdW-DF2": -3.05, "r²SCAN+rVV10": -3.38, "optB88-vdW": -2.98, "RPBE": -1.94}, {"member": "Mo(111)", "rev-vdW-DF2": -4.08, "r²SCAN+rVV10": -4.55, "optB88-vdW": -4.07, "RPBE": -3.11}, {"member": "Mo₃Si(110)", "note": "In DFT 1 of its 5 starts didn't stay whole, and the lowest of those became 2 I* + Si*, so this minimum may be a high and short-lived one, whose energy is no guide to how strongly the face binds it.", "rev-vdW-DF2": -2.97, "r²SCAN+rVV10": -3.07, "optB88-vdW": -2.9, "RPBE": -1.82}, {"member": "Mo₅Si₃(110)", "rev-vdW-DF2": -2.82, "r²SCAN+rVV10": -3.13, "optB88-vdW": -2.81, "RPBE": -1.84}, {"member": "NbSi₂(10-12)", "note": "It moves distant atoms of the slab by up to 0.8 Å, so its energy may include a change of the face itself. In DFT 1 of its 5 starts didn't stay whole, and the lowest of those became SiI* + I*, so this minimum may be a high and short-lived one, whose energy is no guide to how strongly the face binds it.", "rev-vdW-DF2": -2.43, "r²SCAN+rVV10": -2.86, "optB88-vdW": -2.29, "RPBE": -1.46}, {"member": "NiSi(010)", "rev-vdW-DF2": -3.12, "r²SCAN+rVV10": -3.6, "optB88-vdW": -3.05, "RPBE": -2.07}, {"member": "NiSi(111)", "note": "It moves an atom of the slab by 0.88 Å, so it doesn't simply lie on the face as that was cut. In DFT 1 of its 6 starts didn't stay whole, and the lowest of those became SiI* + I*, so this minimum may be a high and short-lived one, whose energy is no guide to how strongly the face binds it.", "rev-vdW-DF2": -2.76, "r²SCAN+rVV10": -3.34, "optB88-vdW": -2.66, "RPBE": -1.81}, {"member": "PtSi(011)", "rev-vdW-DF2": -2.32, "r²SCAN+rVV10": -2.61, "optB88-vdW": -2.32, "RPBE": -1.36}, {"member": "TaSi₂(10-12)", "note": "In DFT 2 of its 6 starts didn't stay whole, and the lowest of those became SiI* + I*, so this minimum may be a high and short-lived one, whose energy is no guide to how strongly the face binds it.", "rev-vdW-DF2": -2.27, "r²SCAN+rVV10": -2.55, "optB88-vdW": -2.19, "RPBE": -1.35}, {"member": "TiSi(210)", "rev-vdW-DF2": -3.01, "r²SCAN+rVV10": -3.13, "optB88-vdW": -2.91, "RPBE": -1.73}, {"member": "Ti₅Si₃(0001)", "note": "It has no spin in r²SCAN+rVV10, which would make the slab a stronger magnet. Its energy includes rev-vdW-DF2's change with spin less the clean slab's, of -0.01 eV. It had the program's warning on its electronic state: unconfirmed state. In DFT 1 of its 2 starts didn't stay whole, and the lowest of those became 2 I* + Si*, so this minimum may be a high and short-lived one, whose energy is no guide to how strongly the face binds it.", "rev-vdW-DF2": -3.95, "r²SCAN+rVV10": -4.24, "optB88-vdW": -3.88, "RPBE": -2.8}, {"member": "ZrSi₂(021)", "rev-vdW-DF2": -2.54, "r²SCAN+rVV10": -2.81, "optB88-vdW": -2.45, "RPBE": -1.59}, {"member": "hexagonal MoSi₂(10-11)", "note": "It moves an atom of the slab by 0.87 Å, so it doesn't simply lie on the face as that was cut.", "rev-vdW-DF2": -2.69, "r²SCAN+rVV10": -3.02, "optB88-vdW": -2.65, "RPBE": -1.64}, {"member": "tetragonal MoSi₂(110)", "note": "In DFT 1 of its 4 starts didn't stay whole, and the lowest of those became SiI* + I*, so this minimum may be a high and short-lived one, whose energy is no guide to how strongly the face binds it.", "rev-vdW-DF2": -3.38, "r²SCAN+rVV10": -3.48, "optB88-vdW": -3.28, "RPBE": -2.09}, {"member": "tetragonal MoSi₂(112)", "note": "It has a pose 0.12 eV lower in rev-vdW-DF2 that counts as broken, though its Si–I distance is only 3.30 Å, so its energy depends on where a bond is taken to end. In DFT 1 of its 5 starts didn't stay whole, and the lowest of those became SiI* + I*, so this minimum may be a high and short-lived one, whose energy is no guide to how strongly the face binds it.", "rev-vdW-DF2": -2.4, "r²SCAN+rVV10": -2.71, "optB88-vdW": -2.37, "RPBE": -1.47}, {"member": "tetragonal WSi₂(112)", "note": "It has a pose 0.14 eV lower in rev-vdW-DF2 that counts as broken, though its I–Si distance is only 3.29 Å, so its energy depends on where a bond is taken to end. In DFT 2 of its 5 starts didn't stay whole, and the lowest of those became SiI* + I*, so this minimum may be a high and short-lived one, whose energy is no guide to how strongly the face binds it.", "rev-vdW-DF2": -2.47, "r²SCAN+rVV10": -2.84, "optB88-vdW": -2.43, "RPBE": -1.52}, {"member": "δ-Ni₂Si(100)", "note": "It is 0.12 eV higher in rev-vdW-DF2 in the lowest pose found with no bond past the usual limit.", "rev-vdW-DF2": -3.64, "r²SCAN+rVV10": -3.99, "optB88-vdW": -3.49, "RPBE": -2.39}], "agreement": {"margin": 0.05, "all methods but RPBE": {"on_each_member's_sign": {"agree": 27, "disagree": 0}, "on_each_pair's_order": {"agree": 304, "disagree": 12, "too_close_to_tell": 35}}, "all methods": {"on_each_member's_sign": {"agree": 27, "disagree": 0}, "on_each_pair's_order": {"agree": 290, "disagree": 19, "too_close_to_tell": 42}}, "r²SCAN+rVV10 against rev-vdW-DF2": {"on_each_member's_sign": {"agree": 27, "disagree": 0}, "on_each_pair's_order": {"agree": 309, "disagree": 9, "too_close_to_tell": 33}, "mean_difference": -0.324, "mean_absolute_difference_as_percent_of_the_mean_size": 11.3, "mean_absolute_difference_in_changes_between_members_as_percent_of_their_mean_size": 24.7}, "optB88-vdW against rev-vdW-DF2": {"on_each_member's_sign": {"agree": 27, "disagree": 0}, "on_each_pair's_order": {"agree": 323, "disagree": 0, "too_close_to_tell": 28}, "mean_difference": 0.0693, "mean_absolute_difference_as_percent_of_the_mean_size": 2.4, "mean_absolute_difference_in_changes_between_members_as_percent_of_their_mean_size": 8.4}, "RPBE against rev-vdW-DF2": {"on_each_member's_sign": {"agree": 27, "disagree": 0}, "on_each_pair's_order": {"agree": 306, "disagree": 6, "too_close_to_tell": 39}, "mean_difference": 1.04, "mean_absolute_difference_as_percent_of_the_mean_size": 36.1, "mean_absolute_difference_in_changes_between_members_as_percent_of_their_mean_size": 24.2}}}]}